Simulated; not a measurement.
{"formula": "La2GaSi2", "space_group": "C2/m", "property": "electric field gradients and quadrupole couplings", "method": {"name": "r²SCAN", "program": "dft", "known_error": "In our tests on 74 crystals, 83 quadrupole couplings of various elements lay typically 10% from the measured ones, and within 25% four times in five, though small ones can be far off."}, "notes": ["The gradients are for atoms at rest. Vzz is the tensor's principal value of largest size. A coupling is the size of eQVzz/h, for the isotope's tabulated quadrupole moment Q (Stone, IAEA, INDC(NDS)-0833, 2021). A site's number counts its element's sites in the structure's order."], "caution": "Some of these results are doubtful; see the notes after them.", "structure": {"cell": {"a": 11.328, "b": 4.228, "c": 10.85, "beta": 110.58}, "sites": [["La", "4i", 0.0886, 0, 0.41], ["La", "4i", 0.2996, 0, 0.857], ["Ga", "4i", 0.4409, 0, 0.1924], ["Si", "4i", 0.0452, 0, 0.9184], ["Si", "4i", 0.3439, 0, 0.3582]], "relaxed_in": "r²SCAN", "starting_structure": "a guess, made by putting other elements into a known structure and scaling its cell"}, "values": {"sites": {"La1": {"Vzz_1e21_V_per_m2": 13.4, "asymmetry": 0.22, "isotope": "139La", "quadrupole_coupling_size_MHz": 66.8, "highest_NQR_line_MHz": 14.2}, "La2": {"Vzz_1e21_V_per_m2": 3.03, "asymmetry": 0.27, "isotope": "139La", "quadrupole_coupling_size_MHz": 15.1, "highest_NQR_line_MHz": 3.21}, "Ga": {"Vzz_1e21_V_per_m2": -3.68, "asymmetry": 0.67, "Vzz_axis": "at 55° to its shortest bond (to Si)", "isotope": "69Ga", "quadrupole_coupling_size_MHz": 15.2, "highest_NQR_line_MHz": 8.15}, "Si1": {"Vzz_1e21_V_per_m2": -1.93, "asymmetry": 0.04}, "Si2": {"Vzz_1e21_V_per_m2": 1.73, "asymmetry": 0.95}}}, "ground_state": {"method": "r²SCAN", "program": "dft", "energy_above_hull_meV_per_atom": 36, "magnetic_order": "none"}, "notes_on_the_results": {"notes": ["By Löwdin's projections, Ga's p orbital along the axis of Vzz holds 0.88 electrons, and the two across it 0.74 each on average. These counts move charge from anions to cations, so they compare only between sites with like neighbours, and to about 0.03 electron. In our tests an imbalance of under 0.2 electron followed the gradient poorly.", "At La1, La2, Si1 and Si2, a coarser mesh of k-points may change the gradient by up to a quarter, or by 0.04 × 10²¹ V/m² where it is small.", "Where the asymmetry is near 1, Vzz's sign and axis say little."]}, "run_times": {"this_property": ["r²SCAN single point with electric field gradients, 2 runs (10 atoms): 21 s (864 k-points) and 40 s (1,680 k-points) on 16 vCPUs.", "r²SCAN single point (10 atoms, 400 k-points): 19 s on 16 vCPUs (Intel Xeon).", "Together these used 21 vCPU-minutes."]}}